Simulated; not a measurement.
{"step": "CH2OH* → CHOH* + H*", "face": "Pt(111)", "about": "Part of a network of reactions for the thermal atomic layer deposition of Pt on itself. The slab was cut from the crystal at rev-vdW-DF2's lattice (a = 3.954 Å), and is 6.8 Å thick, with its lowest 50% of atoms held. In rev-vdW-DF2's tests of this slab with Cl, CO and an adatom, a finer k-mesh than the energies' moved an energy of adsorption by up to 0.02 eV (1.5%), a wider cell (where the site was the same) by 0.03 eV (1.7%), and more held layers by 0.04 eV (2.7%), where the percentages are of those energies' mean size.", "method": "Plane-wave PAW DFT in our DFT code. rev-vdW-DF2 made the structures and vibrations, from starts that learned potentials proposed, and r²SCAN+rVV10, optB88-vdW and RPBE are single points on those structures. optB88-vdW is close kin to rev-vdW-DF2, so their agreement shows little, and RPBE has no dispersion, so it binds large fragments too weakly. A star marks what is adsorbed. Each fragment is alone in its cell on a clean face, where a film that grows is crowded and rough. Energies are electronic, with no zero-point energy unless they say so. The slab is Pt76, with its lowest 38 atoms held, in a cell of 1.29 nm² by 22.5 Å, with a dipole correction. Its k-mesh is 2×2 shifted for structures and 3×3 shifted for energies, which are extrapolated from a Gaussian smearing of 0.2 eV. Each energy had a search for lower electronic states. rev-vdW-DF2's also tested for a magnet, and the other methods have spin only where it found one. Wavenumbers are with the slab held still, so by the reduced mass the stretch of a bond to one of its atoms is too low, by up to about half where that atom is much the lighter. Reactants and products are each at their lowest found, and apart, from runs that aren't among those timed here. Atoms count as bonded within 1.22 times the sum of their covalent radii plus 0.1 Å, and hollows of different stacking aren't told apart.", "search": "The learned potential PET-MAD began 18 scans and 40 guesses with the bonds half made, and refined the lowest, which it also tried at 24 other places. Another learned potential climbed from 32 copies of the lowest tops. DFT tried 3 of the lowest paths, and a lower one may exist. Moves between sites and conformers are taken to be faster than the step. One calculator jumped between all these structures, which is the likely cause of any warning on its trajectory's energy.", "known_errors": ["Against 15 barriers of small molecules on Ru, Rh, Ir and NiAl, derived from measurements (three are those of functionals that match molecular beams, one of them RPBE), the mean absolute error was 0.41 eV (46% of the mean size) in rev-vdW-DF2, 0.50 (55%) in r²SCAN+rVV10, 0.35 (39%) in optB88-vdW and 0.16 (18%) in RPBE. On average rev-vdW-DF2 put the 7 from the gas 0.56 eV (77%) too low, the 5 splittings on the surface 0.29 eV (31%) too low and the 3 recombinations 0.28 eV (22%) too high. In rev-vdW-DF2, 29 differences between them of over 0.2 eV (0.87 on average) were 58% off, and 86% had the right sign. So rev-vdW-DF2 missed our pass mark (0.2 eV and 25%, with differences under 50% off and 85% right in sign). RPBE met it. Trends between faces are barely tested. No measured case had a halogen, a precursor or a large ligand, or was on Mo or a silicide.", "A random 162 steps were searched again on PET-MAD alone, about three times as hard and from another seed. In rev-vdW-DF2 its top was over 0.1 eV lower (about 14% of a typical barrier) in 24, and that much higher in 11. Only 10 of the lower ones were converged saddles that lead to the products, and those were at most 0.5 eV lower.", "As a test of the program alone, VASP made r²SCAN+rVV10 single points on the same structures for 1099 steps of smaller fragments without spin. Its barriers differed from our DFT code's by a mean 0.004 eV (0.6% of their mean size), and by at most 0.03."], "outcome": "The top is a saddle that was converged on DFT's forces, with a negative curvature along its mode. DFT relaxations from its two sides gave the structures before and after it. Those could stop at 0.05 eV/Å, so either may be a shelf and no true minimum.", "top_above_the_reactants_eV": {"rev-vdW-DF2": 0.54, "r²SCAN+rVV10": 0.49, "optB88-vdW": 0.63, "RPBE": 0.65, "range": "0.16 eV, 28% of their mean size (0.14 eV without RPBE)"}, "reaction_energy_eV": {"rev-vdW-DF2": -0.26, "r²SCAN+rVV10": -0.38, "optB88-vdW": -0.14, "RPBE": -0.1, "range": "0.28 eV, 127% of their mean size (0.24 eV without RPBE)", "signs": "agree"}, "rates": {"about": "By transition-state theory, at kT/h over the highest in free energy of the top and the two sides, with no tunnelling, diffusion or count of equivalent paths. Where two fragments meet, a constant is per site, and is to be multiplied by both coverages. The adsorbate's atoms vibrate harmonically on a rigid slab, with imaginary modes and those under 50 cm⁻¹ raised to that, which understates the entropy of what is loosely bound.", "°C": [200, 300, 400], "forward": {"rev-vdW-DF2_zero_point_change_to_the_top_eV": -0.16, "rev-vdW-DF2_prefactor_over_the_top_at_300_°C_per_s": "1.9e+12", "log10_rate_constant_per_s": {"rev-vdW-DF2": [8.2, 9.0, 9.5], "r²SCAN+rVV10": [8.7, 9.3, 9.8], "optB88-vdW": [7.3, 8.2, 8.8], "RPBE": [7.0, 8.0, 8.7], "range": [1.7, 1.3, 1.1], "range_without_RPBE": [1.4, 1.1, 1.0]}}, "backward": {"rev-vdW-DF2_zero_point_change_to_the_top_eV": 0.01, "rev-vdW-DF2_prefactor_over_the_top_at_300_°C_per_s": "1.8e+13", "log10_rate_constant_per_s": {"rev-vdW-DF2": [4.6, 6.1, 7.2], "r²SCAN+rVV10": [3.8, 5.5, 6.7], "optB88-vdW": [5.0, 6.5, 7.5], "RPBE": [5.1, 6.5, 7.6], "range": [1.3, 1.0, 0.9], "range_without_RPBE": [1.2, 1.0, 0.8]}}}, "in_rev-vdW-DF2": {"apart": {"CH2OH*": "C to 1 Pt", "CHOH*": "C to 2 Pt", "H*": "H to 3 Pt"}, "along_the_path": {"before": {"eV_against_the_top_on_the_structures_mesh": -0.54, "parting_C1–H2_Å": 1.1, "bonded": "C to 1 Pt"}, "top": {"eV_against_the_top_on_the_structures_mesh": 0.0, "parting_C1–H2_Å": 1.44, "bonded": "C to 1 Pt; H to 1 Pt"}, "after": {"eV_against_the_top_on_the_structures_mesh": -0.64, "parting_C1–H2_Å": 3.13, "bonded": "C to 1 Pt; H to 1 Pt"}}, "at_the_top": {"bonds_to_the_slab_Å": {"C1–Pt(s)": [1.99], "H2–Pt(s)": [1.7]}, "own_bonds_Å": {"C1–H3": 1.1, "C1–O4": 1.34, "O4–H5": 0.99}, "bader_charge_e": 0.17, "bader_charges_e": {"C1": 0.56, "H2": -0.01, "H3": 0.1, "O4": -1.05, "H5": 0.56}, "work_function_eV": {"clean": 5.95, "with_it": 5.65}, "d_band_centre_of_the_bonded_atoms_when_clean_eV": -2.18, "largest_move_of_a_slab_atom_Å": 0.18, "wavenumbers_cm-1": "767i 88 106 231 285 535 609 702 993 1145 1194 1339 1544 3000 3301", "structure_Å": "C1 0.00 0.00 2.00; H2 -1.27 0.59 1.67; H3 0.35 0.86 2.58; O4 -0.27 -1.02 2.82; H5 -0.50 -1.82 2.27; Pt(s) 0.75 -0.27 0.18; Pt(s) -1.84 0.85 0.08"}}, "run_times": ["a search for a fragment's poses with the learned potential PET-MAD (81 atoms): 169 s on 16 vCPUs (AMD EPYC).", "a search for a step's saddles with the learned potential PET-MAD (81 atoms): 1,012 s on 16 vCPUs (Intel Xeon).", "rev-vdW-DF2 search for a saddle and its ends in our DFT code, with the learned potential PET-MAD choosing the steps, 2 runs (81 atoms): 932 to 1,193 s each on 16 vCPUs (AMD EPYC, Intel Xeon).", "rev-vdW-DF2 relaxation of a slab in our DFT code (76 atoms): 85 s on 16 vCPUs (Intel Xeon).", "rev-vdW-DF2 single point on a slab in our DFT code, with a search for lower electronic states, 3 runs (76 to 81 atoms): 46 to 496 s each on 16 vCPUs (AMD EPYC, Intel Xeon).", "r²SCAN+rVV10 single point on a slab in our DFT code, with a search for lower electronic states, 2 runs (76 to 81 atoms): 208 to 305 s each on 16 vCPUs (AMD EPYC).", "optB88-vdW single point on a slab in our DFT code, with a search for lower electronic states, 2 runs (76 to 81 atoms): 71 to 119 s each on 16 vCPUs (AMD EPYC).", "RPBE single point on a slab in our DFT code, with a search for lower electronic states, 2 runs (76 to 81 atoms): 78 to 144 s each on 16 vCPUs (AMD EPYC, Intel Xeon).", "searches for saddles and their ends with a learned potential, and not DFT (81 atoms): 23 s on one shared H100.", "rev-vdW-DF2 force constants of an adsorbate by finite differences in our DFT code (81 atoms): 736 s on 16 vCPUs (AMD EPYC)."]}